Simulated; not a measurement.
{"property": "core-level binding energies and their shifts (XPS)", "surface": "amorphous InGaZnO₄ with 6.9 OH per nm²", "species": "GaMe3 (trimethylgallium), adsorbed whole. Its Ga is bonded to 1 O of the surface.", "structure_from": "r²SCAN+rVV10 in our DFT code relaxed it, after a search with a learned potential. It's the lowest structure found in which the adsorbate stays whole, but the search also met a lower product of a reaction. In that functional it lies at -1.31 eV from the clean slab and the free adsorbate.", "series": ["Core levels after adsorption of compounds of Ga on amorphous InGaZnO₄ with 6.9 OH per nm², changing the ligands", "Core levels after adsorption of GaMe3 on hydroxylated amorphous oxides, changing the oxide"], "slab": "The slab was cut from a glass that the learned potential PET-MAD-S 1.6 quenched from the melt, and that r²SCAN+rVV10 relaxed to zero stress. Its lower part is held, and carries three split water molecules. That potential placed the water, and annealed the slab, and r²SCAN+rVV10 then chose among several forms. Here its cell has 55 O, 12 Zn, 12 In, 13 Ga, 23 H and 3 C in all, on 1.16 nm², which makes 0.86 of the added species per nm². This is one patch of 1.2 nm² of one glass, whose sites differ from each other and from other patches'. The clean face is metastable, as a rearranged form of a slab of 105 atoms lies about 0.4 eV lower in r²SCAN+rVV10.", "definition": "A binding energy is the energy that takes one electron out of that atom's core shell, with the other electrons relaxed and the nuclei held, as in the main line of an X-ray photoelectron spectrum (XPS). It counts from the clean face's vacuum level, with the substrate's own lines held where they are on the clean face, as spectra are aligned in practice. A measured spectrum counts from the sample's Fermi level, and so lies several eV lower, so it's the distances between the lines here, the substrate's included, that compare with one. A shift is this line less the other, so that a positive one is a higher binding energy. Its initial-state part is the change in the depth of the shell's Kohn–Sham level without a hole, and its final-state part is the rest, which is negative where the hole is better screened. Satellites, multiplets and vibrations are left out.", "method": "Plane-wave PAW DFT in VASP 6.6.1, in r²SCAN, HSE06 and PBEsol, all on that one structure, with a cutoff of 450 eV, real-space projectors, Gaussian smearing of 0.05 eV, the Γ point, and the Coulomb kernel cut off across the vacuum. The PAW files are O, Zn, In_d, Ga_d, H and C. Each energy is the difference of two self-consistent total energies, with and without the hole (ΔSCF). The hole is spherical and has no spin, and the rest of the core is frozen. The runs have no spin. The electron leaves the slab. Our own classical correction turns the thin slab, with a hole in every cell, into a thick solid with one hole. It treats the hole as a charge in a layered dielectric (after Komsa and Pasquarello, Phys. Rev. Lett. 110, 095505, 2013), whose permittivity is the slab's own answer to a field in r²SCAN. With a hole the bands' fillings are held, with few or no empty bands, so VASP's warnings of too few bands and of their order are expected. The energy is minimised until a step gains under 3 meV, or for at most 16 steps (twice, if those still gain over 30), in PBEsol from the ground state's orbitals, and then in each other functional from the last one's. That aims at the state which grows out of the ground state, though where the hole pulls an empty level down, electrons can drift into it. Charges are Bader's, from critic2, and count the hole's own. They're only a rough guide to a shift, since a hole makes its atom's basin swell, and the border between two atoms of one element moves easily. So a species' gain of Bader electrons overstates what the hole draws from the slab, most of all where its atom is bonded to the surface. A bond here is a distance within about 0.4 Å of the sum of two covalent radii.", "scale": "The calculation gives only differences, so each functional is made to match one measured line of each element, which no shift depends on: Ga 2p3/2 at 1116.4 eV from the Fermi level in gallium (as given by the X-Ray Data Booklet), with HSE06 made to match r²SCAN on GaMe3 gas instead; C 1s at 290.84 eV in CH4 gas (as given by Wang and Chong, 2025); O 1s at 539.9 eV in H2O gas (as given by Ozaki et al., 2016); In 3d5/2 at 443.9 eV from the Fermi level in indium (as given by the X-Ray Data Booklet), with HSE06 made to match r²SCAN on InMe3 gas instead; Zn 2p3/2 at 1021.8 eV from the Fermi level in zinc (as given by the X-Ray Data Booklet), with HSE06 made to match r²SCAN on ZnMe2 gas instead. ", "known_errors": "Our lab check was on OH, water and small molecules on oxides, half of them on TiO₂. r²SCAN missed 14 measured shifts between two lines of one element in one sample by 0.30 eV on average, or 11% of their mean size (HSE06 by 0.31 eV and PBEsol by 0.29 eV), and by 1.1 at most, and had the right sign in 14 of the 14 of 0.2 eV or more. It missed 4 distances between lines of unlike elements by 0.34 eV on average, or 0.16% (HSE06 by 0.26 eV and PBEsol by 0.53 eV), and by 0.5 at most. That met our own marks. It had no case like this one, with such a species on this sort of substrate, so these values' errors may be larger. The scale of Ga, In and Zn is set in a metallic crystal, and carries over to other materials less well. On such scales r²SCAN's binding energies of gases were off from measurements by -0.1 to +0.1 eV for Sn, -1.2 to -0.3 eV for Ti, -1.1 to -0.3 eV for Cr, +0.3 to +0.4 eV for Fe and +0.2 to +0.9 eV for Co (at most 0.3%), and no other element was tested. A distance between such a line and another element's has that error too, and shifts between like compounds should be surer. On the molecules by which we chose the PAW files, r²SCAN's shifts differed on average from those of all-electron PySCF, whose whole core relaxes, by 0.04 eV for Ga (2%; 4 molecules; 0.29 eV in the final-state part alone), 0.05 eV for C (1%; 10 molecules; 0.03 eV in the final-state part alone), 0.03 eV for O (2%; 8 molecules; 0.05 eV in the final-state part alone), 0.04 eV for In (2%; 3 molecules; 0.08 eV in the final-state part alone) and 0.14 eV for Zn (6%; 3 molecules; 0.29 eV in the final-state part alone). In tests on a few insulators and semiconductors, a line moved by 0.03 eV on average and 0.16 at most with the holes twice as far apart, at the same coverage (21 holes, in PBEsol); by 0.03 eV on average and 0.10 at most with a thicker slab (9 holes, in PBEsol); by 0.01 eV on average and 0.08 at most with a finer k-mesh (15 holes, in PBEsol); by 0.03 eV on average and 0.13 at most with a cutoff of 600 eV and exact projectors (9 holes, in r²SCAN). Between our thin slabs of one compound, the distance of the substrate's own lines from each other varies by up to about 0.4 eV (0.7 in SrTiO₃). No shift of a surface species from a free molecule was checked against measurements, and such a one also has the error of the face's vacuum level. The lines are for this coverage, and include the field of the species in the other cells. In three PBEsol tests outside metals, a quarter of the coverage moved a line by 0.14 to 0.37 eV, or 14 to 27% of the species' change to the vacuum level. A line also depends on its structure: bonds 0.02 Å shorter moved one molecule's Hf 4f by 0.22 eV.", "substrate": {"about": "Its own lines are of a hole on one atom near the clean slab's middle, which is only 5 Å under its outermost atoms, moved by their initial-state shifts to the mean of that element's atoms there.", "binding_energy_eV": {"In 3d5/2": {"r²SCAN": 448.97, "HSE06": 449.05, "PBEsol": 448.82}, "Ga 2p3/2": {"r²SCAN": 1121.72, "HSE06": 1121.84, "PBEsol": 1121.49}, "Zn 2p3/2": {"r²SCAN": 1025.85, "HSE06": 1025.97, "PBEsol": 1025.75}, "O 1s": {"r²SCAN": 534.55, "HSE06": 534.54, "PBEsol": 534.64}}, "standard_deviation_of_those_atoms'_levels_in_r²SCAN_eV": {"In": 0.35, "Ga": 0.36, "Zn": 0.21, "O": 0.43}, "electronic_permittivity_in_the_slab's_middle_in_r²SCAN": 4.0, "change_of_the_vacuum_level_from_the_clean_face's_in_r²SCAN_eV": 0.35}, "lines": [{"line": "Ga 2p3/2", "atom": "Ga1", "which_is": "Ga in GaMe3, bonded to 3 C, and to O of the surface", "atoms_like_it_with_itself": 1, "bond_lengths_ang": {"C": [1.97, 1.99, 2.0], "surface O": [2.06]}, "height_over_the_clean_face's_outermost_heavy_atom_ang": 1.7, "binding_energy_eV": {"r²SCAN": 1121.06, "HSE06": 1121.1, "PBEsol": 1120.92}, "shifts": [{"from": "the substrate's own line", "eV": {"r²SCAN": -0.66, "HSE06": -0.74, "PBEsol": -0.57}, "initial-state_part_in_r²SCAN_eV": -0.71, "final-state_part_in_r²SCAN_eV": 0.05}, {"from": "free GaMe3's Ga bonded to 3 C", "eV": {"r²SCAN": -2.09, "HSE06": -2.06, "PBEsol": -2.15}, "initial-state_part_in_r²SCAN_eV": -1.07, "final-state_part_in_r²SCAN_eV": -1.02}], "in_r²SCAN": {"bader_charge_without_and_with_the_hole_e": [1.36, 1.65], "species'_gain_of_bader_electrons_with_the_hole": 0.14, "correction_for_the_hole's_images_already_included_eV": 3.19}}, {"line": "C 1s", "atom": "C2", "which_is": "C in GaMe3, bonded to 3 H and Ga", "atoms_like_it_with_itself": 3, "bond_lengths_ang": {"H": [1.09, 1.09, 1.1], "Ga": [1.99]}, "height_over_the_clean_face's_outermost_heavy_atom_ang": 1.1, "binding_energy_eV": {"r²SCAN": 288.22, "HSE06": 288.29, "PBEsol": 288.26}, "shifts": [{"from": "free GaMe3's C bonded to 3 H and Ga", "eV": {"r²SCAN": -1.36, "HSE06": -1.31, "PBEsol": -1.42}, "initial-state_part_in_r²SCAN_eV": -0.33, "final-state_part_in_r²SCAN_eV": -1.03}], "in_r²SCAN": {"bader_charge_without_and_with_the_hole_e": [-0.36, -1.2], "species'_gain_of_bader_electrons_with_the_hole": 0.09, "range_of_the_like_atoms'_initial-state_shifts_from_this_one_eV": [-0.34, 0.01], "correction_for_the_hole's_images_already_included_eV": 3.12}}, {"line": "O 1s", "atom": "O3", "which_is": "surface O bonded to H and Ga, and to Ga of the species", "atoms_like_it_with_itself": 1, "bond_lengths_ang": {"H": [0.98], "Ga": [1.81], "species Ga": [2.06]}, "hydrogen_bonds": ["donated to O, 1.87 Å from the H"], "height_over_the_clean_face's_outermost_heavy_atom_ang": 0.0, "binding_energy_eV": {"r²SCAN": 536.8, "HSE06": 536.82, "PBEsol": 536.75}, "shifts": [{"from": "the substrate's own line", "eV": {"r²SCAN": 2.25, "HSE06": 2.29, "PBEsol": 2.11}, "initial-state_part_in_r²SCAN_eV": 0.95, "final-state_part_in_r²SCAN_eV": 1.3}], "in_r²SCAN": {"bader_charge_without_and_with_the_hole_e": [-1.31, -0.81], "correction_for_the_hole's_images_already_included_eV": 2.94}}], "agreement_of_the_functionals": {"shifts_whose_sign_they_agree_on": 4, "shifts_whose_sign_they_disagree_on": 0, "their_mean_span": "0.14 eV, or 9% of the shifts' mean size"}, "clean_face's_top_atoms'_binding_energies_in_r²SCAN_eV": ["O bonded to H, Ga and In, 2.7 Å deep: 535.99", "O bonded to H, Ga and In, 0.3 Å deep: 537.20", "Ga bonded to 4 O, 2.0 Å deep: 1121.90", "Ga bonded to 4 O, 2.5 Å deep: 1122.23", "O bonded to H and Ga, 0.0 Å deep: 536.09", "O bonded to H and Ga, 0.4 Å deep: 536.46", "O bonded to H and 2 Zn, 1.8 Å deep: 536.45", "O bonded to H, In and Zn, 0.5 Å deep: 535.83", "Ga bonded to 5 O, 1.8 Å deep: 1122.26"], "structure": {"about": "In Å, with z along the outward normal. The atoms with lines are numbered, and the rest of the species and the slab's nearest atoms follow.", "cell_ang": [[10.829, 0.0, 0.0], [0.318, 10.751, 0.0], [0.0, 0.0, 26.0]], "atoms": ["Ga1 0.00 0.00 0.00", "C2 -1.51 -1.14 -0.60", "O3 0.06 1.24 -1.65", "C 1.82 -0.80 -0.19", "H 1.91 -1.40 -1.10", "H 2.04 -1.46 0.66", "H 2.57 0.00 -0.20", "C -0.31 1.32 1.43", "H -0.44 0.83 2.40", "H -1.21 1.90 1.24", "H 0.53 2.01 1.53", "H -2.35 -0.48 -0.84", "H -1.19 -1.69 -1.49", "H -1.85 -1.87 0.15", "H -0.39 2.11 -1.58", "Ga 1.48 1.35 -2.78", "H -3.04 -1.69 -2.10", "H 4.00 -0.92 -1.27", "O -3.44 -1.92 -2.95", "O 3.27 1.62 -2.28", "O -0.88 3.85 -2.08", "O -0.45 -2.13 -4.18", "O 2.07 -0.15 -3.66", "O 4.65 -0.85 -1.98", "O 1.35 2.84 -3.85", "Ga -2.32 -1.83 -4.44", "Ga 1.35 -1.72 -4.21", "O 2.68 -2.96 -3.76", "Ga 0.00 4.10 -3.66", "H -0.93 4.62 -1.51", "Ga 4.01 0.26 -3.44"]}, "run_times": ["the ground state of a slab in VASP, in PBEsol and then r²SCAN and then HSE06, with its answer to a field (118 atoms): 2,255 s on 16 vCPUs (Intel Xeon).", "a core hole of a slab in VASP, in PBEsol and then r²SCAN and then HSE06, 3 runs (118 atoms): 872 to 1,768 s each on 16 vCPUs (AMD EPYC, Intel Xeon)."]}